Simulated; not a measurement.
{"formula": "Ti2MnPd9", "space_group": "P4/mmm", "property": "relaxed structure and formation energy", "method": {"name": "r²SCAN", "program": "dft", "known_error": "On magnetic metals in our tests, it missed measured formation enthalpies by 0.08 eV per atom and volumes by 2% on average. Its competing phases and elements may have used any of our builds. Put on one zero, their energies agreed within 0.13 meV per atom in nine of ten, but about one magnetic run in fifty ended in another state."}, "notes": ["A learned potential took the relaxation's first steps, and DFT finished it. No distortion of lower symmetry was looked for, except any that an order of spins or orbitals brings, so the crystal may be unstable against one.", "The hull is built from a list of measured and predicted phases of these elements, in the same method. Most of those were relaxed by a learned potential and then loosely by DFT, which in a few left the potential's cell as it was.", "In our tests the cohesive energies of 22 transition metals missed by 0.4 eV per atom on average, and a compound carries its elements' errors in proportion.", "The states at the Fermi level are averaged over about 0.1 eV.", "A label such as Pd1 counts that element's sites, in the structure's order.", "The formation energy is relative to ω-Ti (lower in r²SCAN than its usual form), antiferromagnetic δ-Mn (lower in r²SCAN than its usual form) and fcc Pd (ferromagnetic in r²SCAN, unlike the real metal; the moments lower that metal by about 10 meV per Pd atom).", "Our list of phases has no other structure of this formula, so none was compared.", "r²SCAN can give a metal moments that are too large, or that the real one lacks, and can choose the wrong order."], "structure": {"cell": {"a": 3.896, "c": 11.707}, "sites": [["Ti", "2g", 0, 0, 0.3291], ["Mn", "1a", 0, 0, 0], ["Pd", "1c", 0.5, 0.5, 0], ["Pd", "2e", 0, 0.5, 0.5], ["Pd", "2h", 0.5, 0.5, 0.3358], ["Pd", "4i", 0, 0.5, 0.1712]], "relaxed_in": "r²SCAN", "before_relaxation": {"source": "a calculated one from the Alexandria database", "space_group": "P4/mmm", "cell": {"a": 3.927, "c": 11.765}, "sites": [["Ti", "2g", 0, 0, 0.3291], ["Mn", "1a", 0, 0, 0], ["Pd", "1c", 0.5, 0.5, 0], ["Pd", "2e", 0, 0.5, 0.5], ["Pd", "2h", 0.5, 0.5, 0.3351], ["Pd", "4i", 0, 0.5, 0.1701]]}}, "values": {"formation_energy_eV_per_atom": -0.578, "energy_above_hull_meV_per_atom": 0, "cohesive_energy_eV_per_atom": 4.7, "band_gap_eV": 0.0, "states_at_fermi_level_per_eV_per_atom": 0.42, "unenhanced_sommerfeld_coefficient_mJ_per_K2_per_mol_of_atoms": 0.99, "density_g_per_cm3": 10.36, "volume_Å3_per_atom": 14.81, "magnetic_order": "ferromagnetic", "kind_of_order_is_decided_in_this_method": true, "net_moment_μB_per_formula_unit": 4.41, "dimensions_of_bonding": 3, "is_polar": false, "nearest_neighbours_Å": {"Ti–Pd": 2.69, "Pd–Pd": 2.74, "Mn–Pd": 2.75}, "neighbours": {"Ti": "12 Pd (4 at 2.69, 4 at 2.76 and 4 at 2.79 Å) [cuboctahedron]", "Mn": "12 Pd (4 at 2.75 and 8 at 2.80 Å) [cuboctahedron]", "Pd1": "4 Mn at 2.75 Å and 8 Pd at 2.80 Å [cuboctahedron]", "Pd2": "8 Pd (4 at 2.74 and 4 at 2.75 Å) and 4 Ti at 2.79 Å [cuboctahedron]", "Pd3": "8 Pd at 2.74 Å and 4 Ti at 2.76 Å [cuboctahedron]", "Pd4": "2 Ti at 2.69 Å, 8 Pd (2 at 2.74, 4 at 2.75 and 2 at 2.80 Å) and 2 Mn at 2.80 Å [cuboctahedron]"}, "shortest_distances_of_other_pairs_Å": {"Ti–Mn": 3.85, "Ti–Ti": 3.9, "Mn–Mn": 3.9}, "lowest_mixture_of_other_formulas": [{"formula": "Ti4MnPd15", "space_group": "P4/mmm", "share_of_atoms": 0.556, "formation_energy_eV_per_atom": -0.615, "structure_is_from": "Alexandria"}, {"formula": "TiMnPd6", "space_group": "P4/mmm", "share_of_atoms": 0.444, "formation_energy_eV_per_atom": -0.525, "structure_is_from": "Alexandria"}], "energy_above_that_mixture_meV_per_atom": -3}, "notes_on_the_results": {"notes": ["The relaxed crystal is itself among the listed phases, one from Alexandria."]}, "run_times": {"relaxation_and_ground_state": ["The learned potential PET-OMat, first guess at the structure, which DFT may not use (12 atoms): 7 s on 4 vCPUs (Intel Xeon).", "r²SCAN single point, 2 runs (12 atoms, spin-polarised): 12 s (50 k-points) and 21 s (256 k-points, light settings) on 4 vCPUs (AMD EPYC).", "r²SCAN single point, 9 runs (spin-polarised): from 13 s (24 atoms, 128 k-points, light settings) to 89 s (48 atoms, 64 k-points, light settings) on 16 vCPUs (AMD EPYC), summing to 4.0 min.", "r²SCAN relaxation, 4 runs (spin-polarised): from 19 s (12 atoms, 200 k-points, 6 steps) to 59 s (24 atoms, 324 k-points, 4 steps) on 16 vCPUs (AMD EPYC), summing to 2.0 min.", "r²SCAN single point with band energies (12 atoms, 648 k-points, bands at 126 k-points, spin-polarised): 27 s on 16 vCPUs (AMD EPYC).", "Together these used 1.7 vCPU-hours."]}}